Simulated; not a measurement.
{"formula": "SrCrN2", "space_group": "Cmce", "property": "electric field gradients and quadrupole couplings", "method": {"name": "r²SCAN", "program": "dft", "known_error": "In our tests on 74 crystals, none a known magnet or with a U, 83 quadrupole couplings lay typically 10% from the measured ones, but small ones can be far off, and in four salts with nearly degenerate d orbitals Fe's Mössbauer splittings were mostly 1.6 to 3 times too large."}, "notes": ["The gradients are for atoms at rest. Vzz is the tensor's principal value of largest size. A coupling is the size of eQVzz/h, for the isotope's tabulated quadrupole moment Q (Stone, IAEA, INDC(NDS)-0833, 2021). A site's number counts its element's sites in the structure's order.", "The gradients are those of the magnetic state, whose order, uneven filling of the orbitals or slight distortion can give a site a gradient or an asymmetry that the structure's symmetry forbids. Where it makes a site's atoms differ, the largest is given. An NQR line leaves out the hyperfine field of that order, which would split it.", "The remaining notes are on the crystal's structure and ground state.", "r²SCAN can give a metal moments that are too large, or that the real one lacks, and can choose the wrong order."], "caution": "Some of these results are doubtful; see the notes after them.", "values": {"sites": {"Sr": {"Vzz_1e21_V_per_m2": -8.89, "asymmetry": 0.39, "isotope": "87Sr", "quadrupole_coupling_size_MHz": 65.6, "highest_NQR_line_MHz": 10.8}, "Cr": {"Vzz_1e21_V_per_m2": 3.23, "asymmetry": 0.46, "isotope": "53Cr", "quadrupole_coupling_size_MHz": 11.7, "highest_NQR_line_MHz": 6.06}, "N1": {"Vzz_1e21_V_per_m2": -1.97, "asymmetry": 0.37, "Vzz_axis": "at 26° to its shortest bond (to Cr)", "isotope": "14N", "quadrupole_coupling_size_MHz": 0.974, "highest_NQR_line_MHz": 0.82}, "N2": {"Vzz_1e21_V_per_m2": -1.48, "asymmetry": 0.01, "Vzz_axis": "at 36° to its shortest bond (to Cr)", "isotope": "14N", "quadrupole_coupling_size_MHz": 0.733, "highest_NQR_line_MHz": 0.552}}}, "structure": {"cell": {"a": 5.626, "b": 11.215, "c": 7.399}, "sites": [["Sr", "8f", 0, 0.1694, 0.0712], ["Cr", "8f", 0, 0.058, 0.6409], ["N", "8e", 0.25, 0.3763, 0.25], ["N", "8f", 0, 0.1072, 0.402]], "relaxed_in": "r²SCAN", "starting_structure": "a guess, made by putting other elements into a structure that a learned potential had relaxed, and scaling its cell"}, "ground_state": {"method": "r²SCAN", "program": "dft", "energy_above_hull_meV_per_atom": 92, "magnetic_order": "antiferromagnetic"}, "notes_on_the_results": {"notes": ["By Löwdin's projections, N1's p orbital along the axis of Vzz holds 1.37 electrons, and the two across it 1.37 each on average; N2's p orbital along the axis of Vzz holds 1.40 electrons, and the two across it 1.37 each on average. These counts move charge from anions to cations, so they compare only between sites with like neighbours, and to about 0.03 electron. In our tests an imbalance of under 0.2 electron followed the gradient poorly.", "At Sr and Cr, a coarser mesh of k-points may change the gradient by up to a quarter, or by 0.04 × 10²¹ V/m² where it is small.", "The remaining notes are on the crystal's structure and ground state.", "Another structure of this formula, one from the Materials Project in space group P2_1/c, lies 9 meV per atom below the crystal.", "The ground state's bands, in r²SCAN, touch or overlap only slightly, and that functional can close a real gap."]}, "run_times": {"this_property": ["r²SCAN single point with electric field gradients, 2 runs (32 atoms, spin-polarised): 88 s (108 k-points) and 2.0 min (210 k-points) on 16 vCPUs (AMD EPYC).", "r²SCAN single point (32 atoms, 210 k-points, spin-polarised): 2.3 min on 16 vCPUs (AMD EPYC).", "Together these used 93 vCPU-minutes."]}}